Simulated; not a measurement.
{"formula": "YRhCuAu", "space_group": "Pmmm", "property": "relaxed structure and formation energy", "method": {"name": "r²SCAN", "program": "our DFT code", "known_error": "On alloys and other crystals with few anions or none in our tests, it missed measured formation enthalpies by 0.05 eV per atom and volumes by 1.5% on average. Its competing phases and elements may have used any of our builds. Put on one zero, their energies agreed within 0.13 meV per atom in nine of ten, but about one magnetic run in fifty ended in another state."}, "notes": ["A learned potential took the relaxation's first steps, and DFT finished it. No distortion of lower symmetry was looked for, except any that an order of spins or orbitals brings, so the crystal may be unstable against one.", "The values with spin–orbit coupling rest on a further run, with no atom moved. All the others leave it out. In our tests on six compounds, our DFT code and VASP differed by 0.01 eV per atom on average in the coupling's effect on the formation energy.", "The hull is built from a list of measured and predicted phases of these elements, in the same method. Most of those were relaxed by a learned potential and then loosely by DFT, which in a few left the potential's cell as it was.", "In our tests the cohesive energies of 22 transition metals missed by 0.4 eV per atom on average, and a compound carries its elements' errors in proportion.", "The states at the Fermi level are averaged over about 0.1 eV.", "The formation energy is relative to hcp Y (ferromagnetic in r²SCAN, unlike the real metal; the moments lower that metal by about 40 meV per Y atom), fcc Rh, fcc Cu and fcc Au.", "Our list of phases has no other structure of this formula, so none was compared."], "structure": {"cell": {"a": 3.937, "b": 3.961, "c": 4.333}, "sites": [["Y", "1a", 0, 0, 0], ["Rh", "1f", 0.5, 0.5, 0], ["Cu", "1g", 0, 0.5, 0.5], ["Au", "1d", 0.5, 0, 0.5]], "relaxed_in": "r²SCAN", "before_relaxation": {"source": "a calculated one from the Alexandria database", "space_group": "Pmmm", "cell": {"a": 3.99, "b": 3.999, "c": 4.38}, "sites": [["Y", "1a", 0, 0, 0], ["Rh", "1f", 0.5, 0.5, 0], ["Cu", "1g", 0, 0.5, 0.5], ["Au", "1d", 0.5, 0, 0.5]]}}, "values": {"formation_energy_eV_per_atom": -0.554, "energy_above_hull_meV_per_atom": 81, "cohesive_energy_eV_per_atom": 4.77, "band_gap_eV": 0.0, "states_at_fermi_level_per_eV_per_atom": 0.11, "unenhanced_sommerfeld_coefficient_mJ_per_K2_per_mol_of_atoms": 0.26, "density_g_per_cm3": 11.12, "volume_Å3_per_atom": 16.89, "magnetic_order": "none", "formation_energy_with_spin_orbit_eV_per_atom": -0.566, "band_gap_with_spin_orbit_eV": 0.0, "states_at_fermi_level_with_spin_orbit_per_eV_per_atom": 0.11, "dimensions_of_bonding": 3, "is_polar": false, "nearest_neighbours_Å": {"Cu–Au": 2.79, "Y–Rh": 2.79}, "neighbours": {"Y": "4 Rh at 2.79 Å, 4 Au at 2.93 Å and 4 Cu at 2.94 Å [cuboctahedron]", "Rh": "4 Y at 2.79 Å, 4 Cu at 2.93 Å and 4 Au at 2.94 Å [cuboctahedron]", "Cu": "4 Au at 2.79 Å, 4 Rh at 2.93 Å and 4 Y at 2.94 Å [cuboctahedron]", "Au": "4 Cu at 2.79 Å, 4 Y at 2.93 Å and 4 Rh at 2.94 Å [cuboctahedron]"}, "shortest_distances_of_other_pairs_Å": {"Y–Y": 3.94, "Rh–Rh": 3.94, "Cu–Cu": 3.94, "Au–Au": 3.94}, "lowest_mixture_of_other_formulas": [{"formula": "YAu2", "space_group": "I4/mmm", "share_of_atoms": 0.375, "formation_energy_eV_per_atom": -0.919, "structure_is_from": "the Materials Project"}, {"formula": "YRh2", "space_group": "Fd-3m", "share_of_atoms": 0.375, "formation_energy_eV_per_atom": -0.774, "structure_is_from": "the Materials Project"}, {"formula": "Cu", "share_of_atoms": 0.25}], "energy_above_that_mixture_meV_per_atom": 81}, "notes_on_the_results": {"notes": ["No lower state came from starting with parallel spins."]}, "run_times": {"relaxation_and_ground_state": ["The learned potential PET-MAD, first guess at the structure, which DFT may not use (4 atoms): 10 s on 4 vCPUs (Intel Xeon).", "Our DFT code, r²SCAN single point, 4 runs (4 atoms): from 8 s (128 k-points, spin-polarised) to 14 s (490 k-points, spin-polarised, light settings) on 4 vCPUs (Intel Xeon), summing to 44 s.", "Our DFT code, r²SCAN relaxation (4 atoms, 560 k-points, 5 steps): 19 s on 4 vCPUs (Intel Xeon).", "Our DFT code, r²SCAN relaxation (4 atoms, 3,120 k-points, 5 steps): 9 s on 16 vCPUs (AMD EPYC).", "Our DFT code, r²SCAN single point with band energies (4 atoms, 640 k-points, bands at 498 k-points): 23 s on 4 vCPUs (Intel Xeon).", "Our DFT code, r²SCAN single point with density of states (4 atoms, 2,048 k-points): 41 s on 4 vCPUs (Intel Xeon).", "Our DFT code, r²SCAN+SOC single point with density of states (4 atoms, 2,048 k-points): 45 s on 16 vCPUs (Intel Xeon).", "Together these used 24 vCPU-minutes."]}}